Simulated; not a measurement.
{"formula": "FeSb2Se4", "space_group": "C2/m", "property": "orbital make-up of the electronic states", "method": {"name": "r²SCAN+rVV10, with Löwdin's projections of the states", "program": "our DFT code", "known_error": "In our tests on 61 crystals, our DFT code and VASP agreed within 0.05 eV on a centre and 1 point on a share nine times in ten, but another choice of orbitals often changes a share by 10 to 60% of itself, and typically moves a centre by 0.1 eV, or by 0.3 for an early metal's d and 0.7 for a metal's p."}, "notes": ["Our DFT code projects the states on free atoms' orbitals, made orthogonal by Löwdin's method, and our own script averages over energy, so counts and shares are approximate.", "A shell's centre is the mean energy of the middle 80% of its filled states, over all its element's atoms, and its marks are the means around their 10% and 90% points. Its count includes its share of the bonds, so a formally empty shell has one too.", "Energies are from the valence-band top, and states are counted down to −12 eV, or −17 for Sb 5s, Sb 5p and Se 4p. A shell may have gaps between its marks, so its centre is a mean and needn't be a level. Weight in a distant band can pull a mark far out, and the centre too.", "The shares of the highest filled and the lowest empty state are means over any states that are degenerate with them. Those within 0.3 eV can differ, since a flatter band nearby can outweigh that state.", "The rest of the states lies in shells that aren't named, such as most elements' outer s, or in no orbital, as between the atoms. Most metals' empty p shells aren't projected on, so their neighbours' counts and shares take in part of that weight.", "These states are calculated without spin–orbit coupling, which would split Sb 5p and Se 4p.", "The remaining notes are on the crystal's structure and ground state.", "Without a U, the gap in r²SCAN+rVV10 of a compound with moments on an open d shell can be several times too narrow.", "r²SCAN+rVV10 can choose the wrong magnetic order, or give one to a crystal that really has none."], "values": {"filled_shells": {"Fe 3d": {"electrons_per_atom": 6.4, "centre_eV": -3.06, "lower_mark_eV": -4.8, "upper_mark_eV": -0.3}, "Sb 5s": {"electrons_per_atom": 1.9, "centre_eV": -9.03, "lower_mark_eV": -13.4, "upper_mark_eV": -2.2}, "Sb 5p": {"electrons_per_atom": 2.5, "centre_eV": null, "lower_mark_eV": null, "upper_mark_eV": -2.1}, "Se 4p": {"electrons_per_atom": 4.6, "centre_eV": -3.4, "lower_mark_eV": -6.3, "upper_mark_eV": -1.3}}, "shares_within_0.3_eV_of_the_valence_band_top_percent": {"Fe 3d": 87, "Se 4p": 9, "Sb 5p": 1, "Sb 5s": 1, "the rest": 3}, "shares_within_0.3_eV_of_the_conduction_band_bottom_percent": {"Fe 3d": 43, "Sb 5p": 35, "Se 4p": 11, "Sb 5s": 1, "the rest": 10}, "shares_of_the_highest_filled_state_percent": {"Fe 3d": 74, "Se 4p": 19, "Sb 5s": 2, "Sb 5p": 2, "the rest": 3}, "shares_of_the_lowest_empty_state_percent": {"Sb 5p": 52, "Fe 3d": 18, "Se 4p": 12, "Sb 5s": 2, "the rest": 15}}, "structure": {"cell": {"a": 12.862, "b": 3.981, "c": 15.284, "beta": 115.06}, "sites": [["Fe", "2a", 0, 0, 0], ["Fe", "2d", 0, 0.5, 0.5], ["Sb", "4i", 0.1472, 0, 0.3767], ["Sb", "4i", 0.2225, 0, 0.8689], ["Se", "4i", 0.153, 0, 0.5512], ["Se", "4i", 0.1551, 0, 0.1693], ["Se", "4i", 0.3877, 0, 0.0438], ["Se", "4i", 0.4861, 0, 0.3264]], "relaxed_in": "r²SCAN+rVV10", "starting_structure": "a calculated one from the Open Quantum Materials Database"}, "ground_state": {"method": "r²SCAN+rVV10", "program": "our DFT code", "energy_above_hull_meV_per_atom": 39, "magnetic_order": "antiferromagnetic"}, "notes_on_the_results": {"notes": ["Part of Sb 5p lies far down, among the s bands, which pull its lower mark down to −11.7 eV, and can pull its centre too, which comes out at −4.74 eV, so neither is given as a value."]}, "run_times": {"this_property": ["Our DFT code, r²SCAN+rVV10 single point with density of states (28 atoms, 72 k-points, 280-point k-mesh for the density of states, spin-polarised): 6.5 min on 16 vCPUs (Intel Xeon)."]}}